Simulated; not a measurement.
{"formula": "Rb2PbCoF6", "space_group": "C2/m", "property": "band gap", "method": {"name": "HSE06, without phonons or spin–orbit coupling, but for the values that name the coupling", "program": "dft", "known_error": "In our tests on 44 magnetic insulators of 3d metals, HSE06 missed the measured gap, mostly an edge of absorption, by 0.7 eV on average, and was usually too wide."}, "notes": ["Whether the gap is direct is judged in the zone of the magnetic cell, which is twice as large as the crystal's primitive cell and folds its bands.", "Excitations within a partly filled d shell can absorb light far below this gap.", "That is with the moments along c, and is only an estimate, since a magnet's band edges may be other states in the two methods.", "The remaining notes are on the crystal's structure and ground state.", "r²SCAN+U can choose the wrong magnetic order, or give one to a crystal that really has none.", "With a U, an order of the d orbitals can distort a crystal far more than it really does."], "values": {"band_gap_eV": 5.04, "gap_type": "indirect", "least_direct_gap_eV": 5.1, "band_gap_with_spin_orbit_eV": 4.92, "sizes_of_the_largest_moments_within_atomic_spheres_μB": {"Co": 2.65}}, "structure": {"cell": {"a": 10.807, "b": 6.233, "c": 6.31, "beta": 125.06}, "sites": [["Rb", "4i", 0.2466, 0, 0.7421], ["Pb", "2a", 0, 0, 0], ["Co", "2d", 0, 0.5, 0.5], ["F", "4i", 0.2713, 0, 0.2237], ["F", "8j", 0.0274, 0.2677, 0.3007]], "relaxed_in": "r²SCAN+U (U = 2.3 eV on Co)", "starting_structure": "a calculated one from the Alexandria database"}, "ground_state": {"method": "r²SCAN+U", "program": "dft", "energy_above_hull_meV_per_atom": 25, "band_gap_eV": 3.92, "band_gap_with_spin_orbit_eV": 3.8, "magnetic_order": "antiferromagnetic"}, "notes_on_the_results": {"notes": ["The gap with spin–orbit coupling is HSE06's, less the 0.12 eV that the coupling takes from the gap in r²SCAN+U on this structure.", "The remaining notes are on the crystal's structure and ground state.", "The crystal's relaxation began in space group I4/mmm with 10 atoms in the primitive cell, and didn't keep that symmetry."]}, "run_times": {"this_property": ["HSE06 single point with band energies (20 atoms, 18 k-points, bands at 5 k-points, spin-polarised): 72 s on 16 vCPUs (Intel Xeon)."]}}